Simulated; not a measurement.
{"formula": "ZrIr2", "space_group": "Fd-3m", "property": "orbital make-up of the electronic states", "method": {"name": "r²SCAN, with Löwdin's projections of the states", "program": "our DFT code", "known_error": "In our tests on 61 crystals, our DFT code and VASP agreed within 0.05 eV on a centre and 1 point on a share nine times in ten, but another choice of orbitals often changes a share by 10 to 60% of itself, and typically moves a centre by 0.1 eV, or by 0.3 for an early metal's d and 0.7 for a metal's p."}, "notes": ["Our DFT code projects the states on free atoms' orbitals, made orthogonal by Löwdin's method, and our own script averages over energy, so counts and shares are approximate.", "A shell's centre is the mean energy of the middle 80% of its filled states, over all its element's atoms, and its marks are the means around their 10% and 90% points. Its count includes its share of the bonds, so a formally empty shell has one too.", "Energies are from the Fermi level, and states are counted down to −12 eV, or −17 for Zr 4d. A shell may have gaps between its marks, so its centre is a mean and needn't be a level. Weight in a distant band can pull a mark far out, and the centre too.", "Densities of states are of both spins, and are converged to about 5%, except beside narrow peaks and in dips. Those at the Fermi level are averaged over about 0.1 eV, so beside a steep edge they take in its tail.", "The rest of the states lies in shells that aren't named, such as most elements' outer s, or in no orbital, as between the atoms. Most metals' empty p shells aren't projected on, so their neighbours' counts and shares take in part of that weight.", "These states are calculated without spin–orbit coupling, which would split Ir 5d.", "The remaining notes are on the crystal's structure and ground state.", "A real form can lie above another if it is made at high pressure or temperature. DFT can also misrank two forms, as r²SCAN puts rutile above anatase, and hcp Co above bcc."], "values": {"filled_shells": {"Zr 4d": {"electrons_per_atom": 3.0, "centre_eV": -2.93, "lower_mark_eV": -5.9, "upper_mark_eV": -0.5}, "Ir 5d": {"electrons_per_atom": 7.9, "centre_eV": -3.66, "lower_mark_eV": -6.1, "upper_mark_eV": -0.9}}, "states_at_the_fermi_level_per_eV_per_atom": 0.88, "mean_states_per_eV_per_atom_in_ranges_from_the_fermi_level": {"−1.5 to 0 eV": 0.87, "−0.3 to 0 eV": 0.69, "0 to 0.3 eV": 1.18, "0 to 1.5 eV": 0.88}, "shares_at_the_fermi_level_percent": {"Ir 5d": 52, "Zr 4d": 34, "the rest": 14}, "states_at_the_fermi_level_per_eV_per_atom_of_its_element": {"Zr 4d": 0.89, "Ir 5d": 0.7}}, "structure": {"origin_choice": 2, "cell": {"a": 7.385}, "sites": [["Zr", "8a", 0.125, 0.125, 0.125], ["Ir", "16d", 0.5, 0.5, 0.5]], "relaxed_in": "r²SCAN", "starting_structure": "a measured one from the Crystallography Open Database"}, "ground_state": {"method": "r²SCAN", "program": "our DFT code", "energy_above_hull_meV_per_atom": 117, "magnetic_order": "none"}, "notes_on_the_results": {"notes": ["Within 1.5 eV of the Fermi level the density of states, per eV and atom and averaged over about 0.1 eV, is highest (1.33) at −0.70 eV. It stays above half of that from −0.88 to −0.43 eV. Within 1.5 eV of the Fermi level it is lowest (0.24) at the upper end of that range.", "The remaining notes are on the crystal's structure and ground state.", "The crystal lies 117 meV per atom above another structure of this formula, one from Alexandria in space group I4_1/amd."]}, "run_times": {"this_property": ["Our DFT code, r²SCAN single point with density of states (6 atoms, 8×8×8 k-mesh, 16×16×16 k-mesh for the density of states): 18 s on 4 vCPUs (AMD EPYC)."]}}